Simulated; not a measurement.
{"formula": "Na3NpO4", "space_group": "Fmmm", "property": "magnetic ordering temperature, exchange couplings and magnons", "method": {"name": "r²SCAN+U (U = 1 eV on Np) fit to collinear orders' energies, with a classical Monte Carlo", "program": "The DFT code and UppASD 6.0.2", "known_error": "Our tests had too few crystals with such spins to give its error."}, "notes": ["The couplings are from the energies of collinear orders, with the relaxed crystal held. 15 runs were made, in cells of up to 32 atoms. The k-meshes have 24 to 48 points. The order's distortion, which is averaged out of the structure, is left out of these runs too. It lowers the calculated order, so the model can understate that order's stability and its ordering temperature.", "The Curie–Weiss temperature is much rougher than an ordering temperature, and can have the wrong sign where couplings compete.", "With the same couplings, quantum spins S would have mean-field and Curie–Weiss temperatures (S + 1)/S times as large as these classical ones.", "With a U the couplings and magnons may still be too strong. Classical spins order too low, which can hide that in the temperature.", "The remaining notes are on the crystal's structure and ground state.", "The ground state's moments on neptunium are the spins alone, without the orbital moments that spin–orbit coupling brings. The real moments on neptunium, and their order, may be quite different, or they may vanish.", "With spin–orbit coupling a gap in r²SCAN+U is usually too narrow, so it needn't be nearer the real one than the gap without.", "r²SCAN+U can choose the wrong magnetic order, or give one to a crystal that really has none."], "caution": "The crystal's structure or ground state is in some doubt; see the notes after the results.", "structure": {"cell": {"a": 6.661, "b": 9.509, "c": 13.371}, "sites": [["Na", "8e", 0.25, 0.25, 0], ["Na", "8f", 0.25, 0.25, 0.25], ["Na", "8i", 0, 0, 0.117], ["Np", "8i", 0, 0, 0.3687], ["O", "8d", 0.25, 0, 0.25], ["O", "8g", 0.2776, 0, 0], ["O", "16m", 0, 0.2072, 0.3724]], "relaxed_in": "r²SCAN+U (U = 1 eV on Np)", "starting_structure": "a measured one from the Crystallography Open Database"}, "values": {"neel_temperature_K": null}, "ground_state": {"method": "r²SCAN+U", "program": "dft", "energy_above_hull_meV_per_atom": 0, "magnetic_order": "antiferromagnetic"}, "notes_on_the_results": {"notes": ["Because of the f moments of Np, none of the figures below is given as a value.", "They are fitted to E = −Σ J e·e over pairs of unit vectors, so a positive J favours parallel spins. There are 7 couplings, out to 7.5 Å, which take in those of longer bonds. Of the couplings, 1 is too small to tell from none, and taken as none. The fit misses the energies by 0.02 meV per spin, where those energies span 8.1 meV per spin. The spins are Np 2.0 μB, by the orders' net moments. Spin–orbit coupling is left out, and the functional describes the f moments of Np badly, so what follows may be far from the truth.", "The chief couplings in meV, each with the first atom's number of such neighbours and how their spins lie: Np–Np +5.78 (1 at 3.51 Å, parallel), −1.01 (2 at 4.60 Å, opposed), +0.08 (2 at 5.72 Å, opposed), +0.08 (4 at 5.80 Å, parallel), +0.03 (2 at 6.66 Å, parallel), +0.01 (4 at 6.78 Å, parallel).", "All of one atom's couplings add up to: Np +8.06 meV. In such a sum each counts as positive where it favours this order. In the model, parallel spins lie 1.9 meV per spin above this order, with the structure held.", "In the model this order is stable against every small turn, so no spiral, canting or other order lies lower.", "In a classical Monte Carlo (UppASD) it orders at 10 K, against 31 K in mean field. The Curie–Weiss temperature is +17 K.", "Magnons, by UppASD's linear spin-wave theory without anisotropy: their band is 14 meV wide, and long waves travel at 1.6 km/s in the fastest direction and 0.44 in the slowest.", "The remaining notes are on the crystal's structure and ground state.", "An order of the f orbitals strains the crystal by up to 0.4%, which is averaged out in the structure that is given.", "The ground state's band edges weren't searched for again with spin–orbit coupling, so its gap with that may be too wide."]}, "run_times": {"this_property": ["r²SCAN+U single point, 11 runs (spin-polarised): from 47 s (16 atoms, 48 k-points) to 2.0 min (32 atoms, 24 k-points) on 4 vCPUs (AMD EPYC), summing to 14 min.", "r²SCAN+U single point, 4 runs (32 atoms, 24 k-points, spin-polarised): 34 to 52 s each on 16 vCPUs (AMD EPYC), summing to 2.7 min.", "UppASD, classical Heisenberg Monte Carlo temperature scan with the model's ground state and spin waves (4 spins and 30 couplings per cell, supercells of some thousands of spins): 35 s on 16 vCPUs (AMD EPYC).", "Together these used 1.8 vCPU-hours."]}}